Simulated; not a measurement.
{"formula": "HgP2", "space_group": "Pna2_1", "property": "point defect", "of": {"defect": "C on P's site", "site": ["P", "4a", 0.0082, 0.7289, 0.1547]}, "method": {"name": "r²SCAN supercell at one k-point, searched from several starting structures in PBEsol, corrected for its size, and set against HSE06's band edges", "program": "VASP 6.6.1, with our DFT code for the band edges and the permittivity, and pydefect 0.10.1 for the correction", "known_error": "Twenty-four acceptors' levels were 0.26 eV from measured ones on average, and mostly too deep; formation energies were 0.5 eV off for Schottky and Frenkel pairs, nearly all in halides, and a like calculation of neutral oxygen vacancies was 0.8 eV off."}, "notes": ["Charges from +1 to −1 were calculated, in a supercell of 48 atoms whose images lie 10.9 Å apart. There, at one mean-value k-point, away from Γ, VASP relaxed nine defect structures with PBEsol, and then, with r²SCAN, the best at each charge that the defect held. A relaxation stops, often at its first step in the second functional, once it is predicted to gain under 4 meV more in the first or 8 meV in the second, and that gain is counted. One that runs out of steps may have up to 50 meV left. The size correction (after Kumagai and Oba) uses a static permittivity of 14.2 to 16.3 by axis. Of two sites it is on the one that is lowest at a charge of −1, by 0.01 eV in PBEsol. Its other charges were started only there, and on another site its levels may differ.", "Only the nearest neighbours are listed, so longer bonds may be left out.", "The remaining notes are on the crystal's structure and ground state.", "The gap in r²SCAN is typically 20 to 30% too narrow, by our tests."], "structure": {"cell": {"a": 9.863, "b": 5.447, "c": 5.154}, "sites": [["Hg", "4a", 0.1582, 0.1092, 0], ["P", "4a", 0.0082, 0.7289, 0.1547], ["P", "4a", 0.1195, 0.437, 0.3492]], "relaxed_in": "r²SCAN", "starting_structure": "a calculated one from the Open Quantum Materials Database"}, "values": {"host_band_gap_eV": 1.92, "stable_charges": [1, -1], "transition_levels": [{"charges": "+1/-1", "above_valence_band_eV": 0.23, "below_conduction_band_eV": 1.69}], "formation_energy_with_fermi_level_at_valence_band_top_eV": {"+1": 2.68, "-1": 3.15}, "formation_energy_with_fermi_level_in_mid_gap_eV": 2.19, "growth_for_these_energies": {"favours_the_defect": "most", "chemical_potentials_from_elements_at_0_K_eV": {"C": 0.0, "P": -0.01}, "in_equilibrium_with": ["elemental C", "elemental Hg"]}}, "ground_state": {"method": "r²SCAN", "program": "our DFT code", "energy_above_hull_meV_per_atom": 0, "magnetic_order": "none"}, "notes_on_the_results": {"notes": ["Aligned by the mean electrostatic potential, HSE06's valence-band top lies 0.25 eV below r²SCAN's, and its conduction-band bottom 0.20 eV above r²SCAN's, whose gap is 1.46 eV with the supercell's settings. These values leave out spin–orbit coupling, which widens the ground state's gap by 0.02 eV. Unless it is said below, a deep level stays put while those edges move, so its depth changes by that edge's shift.", "The level (+1/−1) takes more than one electron at once (negative U), and there the charge 0 lies 0.20 eV higher by a hydrogen-like estimate.", "At a charge of −1, it has 2 P at 1.82 Å and 1 Hg at 2.33 Å, where P had 2 P at 2.18 to 2.21 Å and 1 Hg at 2.58 Å. At a charge of +1, it has 3 P at 1.83 to 1.91 Å and 1 Hg at 2.35 Å, where P had 2 P at 2.18 to 2.21 Å and 1 Hg at 2.58 Å, and lies 1.0 Å off the site, and one P atom has moved 1.0 Å towards the defect's site."]}, "run_times": {"this_property": ["Our DFT code, r²SCAN single point (12 atoms, 36 k-points): 10 s on 4 vCPUs (AMD EPYC).", "Our DFT code, HSE06 single point with band energies (12 atoms, 64 k-points, bands at 4 k-points): 1.9 min on 16 vCPUs (AMD EPYC).", "Our DFT code, r²SCAN single point with band energies (12 atoms, 64 k-points, bands at 4 k-points): 13 s on 4 vCPUs (AMD EPYC).", "Our DFT code, r²SCAN DFPT Γ-point phonons, permittivity and Born charges with their ground state (12 atoms, 72 k-points, 196-point k-mesh for the density and further k-points of its own for the field's response): 87 s on 16 vCPUs (AMD EPYC).", "pydefect, finite-size charge corrections, 8 runs: 2 to 4 s each on 4 vCPUs (AMD EPYC), summing to 21 s.", "Its runs, timed or not, include those on the perfect crystal, and any on an element, but not those behind its hull of competing phases."]}}